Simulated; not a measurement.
{"formula": "BaFe4InO7", "space_group": "P2_1", "property": "surface energy and band edges", "of": {"face": "(0 0 1)", "termination": "Fe, with O at 0.12 Å beneath it as cut"}, "method": {"name": "r²SCAN+U (U = 2.5 eV on Fe) on a slab, with HSE06 for the band edges that are marked so", "program": "dft", "known_error": "Magnets with a gap are untested, and on ten faces of other crystals ionisation energies were on average 0.8 eV too low in r²SCAN and 0.4 eV off in HSE06, and up to 1.7 and 1.1 too low. No slab in those tests had a U."}, "notes": ["The slab was started in the crystal's magnetic order, and no other was tried at the face.", "The moments are sizes, for each element's outermost atoms, however deep those lie. Each is within a sphere whose radius is about 0.4 of its atom's shortest bond, so a change in that bond at the face changes the value by that alone.", "The cut parts a slightly buckled plane of atoms, and a face that ends in the whole plane can have very different values.", "The cut breaks 10.7 Fe–O (1.93 to 2.01 Å) and 3.6 In–O (2.16 Å) bonds per nm², besides 3.6 Ba–O (3.47 Å) contacts, for the two new faces together.", "The slab is bare and stoichiometric. A learned potential (PET-OMat) chose its cut and starting positions, from which r²SCAN+U relaxed it, with its middle held. A reconstruction may have been missed.", "The remaining notes are on the crystal's structure and ground state.", "In our tests on oxides, the gap in r²SCAN with a U missed measured ones by 0.5 eV on average, and was about as often too wide as too narrow.", "r²SCAN+U can choose the wrong magnetic order, or give one to a crystal that really has none.", "With a U, an order of the d orbitals can distort a crystal far more than it really does."], "caution": "Some of these results are doubtful; see the notes after them.", "values": {"surface_energy_J_per_m2": 1.02, "ionisation_energy_eV": 4.96, "electron_affinity_eV": 3.88, "ionisation_energy_hse06_eV": 5.13, "electron_affinity_hse06_eV": 3.57, "gap_at_face_eV": 1.08, "tensile_surface_stress_averaged_over_directions_N_per_m": 0.3, "outer_atoms_move_out_from_slab_middle_A": {"Fe": -0.1}, "moment_within_spheres_of_topmost_atoms_μB": {"Fe": 3.17}, "their_moment_within_spheres_in_the_crystal_μB": {"Fe": 3.22}}, "structure": {"cell": {"a": 6.211, "b": 8.991, "c": 6.247, "beta": 90.75}, "sites": [["Ba", "2a", 0.2363, 0, 0.271], ["Fe", "2a", 0.0023, 0.8733, 0.758], ["Fe", "2a", 0.2441, 0.6266, 0.9932], ["Fe", "2a", 0.2646, 0.6269, 0.5052], ["Fe", "2a", 0.4774, 0.8704, 0.7836], ["In", "2a", 0.2495, 0.2472, 0.7424], ["O", "2a", 0.0285, 0.7572, 0.4761], ["O", "2a", 0.0565, 0.2245, 0.0253], ["O", "2a", 0.2264, 0.4961, 0.7418], ["O", "2a", 0.2456, 0.0065, 0.7157], ["O", "2a", 0.2622, 0.5044, 0.2616], ["O", "2a", 0.4615, 0.7773, 0.0614], ["O", "2a", 0.4673, 0.2286, 0.466]], "relaxed_in": "r²SCAN+U (U = 2.5 eV on Fe)", "starting_structure": "a calculated one from the Materials Cloud three-dimensional crystals database, as copied in the data set Massive Atomic Diversity", "slab": {"atoms": 78, "thickness_A": 18.7, "surface_cell": {"a": 6.21, "b": 8.99, "gamma": 90.0}}}, "ground_state": {"method": "r²SCAN+U", "program": "dft", "energy_above_hull_meV_per_atom": 41, "magnetic_order": "ferrimagnetic"}, "notes_on_the_results": {"notes": ["Those differ slightly, which adds to the error of any difference between the runs, and can by itself fail a check.", "Relaxing forms new Fe–O bonds of 1.87 Å in place of severed ones.", "It moves O atoms by up to 1.1 Å, so the values are of a face that has rearranged, and may no longer end as it was cut.", "In HSE06 the crystal and the slab may have their open shells in different states, so its band edges are less sure.", "In the slab's middle, the orbitals that have a U started from the crystal's own filling. Near its faces they went on from a thinner slab's, which had started from that too. The free atoms were slightly shaken. Some or all of the outer Fe ions ended in another filling than the crystal's. The outer ions' other fillings weren't searched, and one may lie lower.", "Another cut of this face gives 0.92 J/m².", "The remaining notes are on the crystal's structure and ground state.", "The crystal's relaxation began in space group F-43m with 13 atoms in the primitive cell, and didn't keep that symmetry.", "The lowest calculated mixture of competing phases rests on the fitted energy of Fe, with which that metal's compounds are usually off by 0.1 eV for each of its atoms, and seldom by over 0.3. Alloys and other metal-rich compounds of Fe are left out in r²SCAN+U, and one of them might lower the mixture."]}, "run_times": {"this_property": ["The learned potential PET-OMat, first guess at the structure, which DFT may not use (26 atoms): 8 s on 4 vCPUs (AMD EPYC).", "The learned potential PET-OMat, screening and relaxations of candidate slabs, 4 runs: from 62 s (at most 96 atoms, 1 face) to 4.7 min (at most 96 atoms, 11 faces) on 16 vCPUs (Intel Xeon), summing to 9.3 min.", "r²SCAN+U single point, with its SCF unconverged, 4 runs (spin-polarised, cell with vacuum): from 37 min (104 atoms, 8 k-points) to 76 min (78 atoms, 45 k-points) on 32 vCPUs, summing to 3.6 h.", "r²SCAN+U single point, with its SCF unconverged, 2 runs (78 atoms, 8 k-points, spin-polarised, cell with vacuum): 27 to 54 min each on 16 vCPUs (Intel Xeon).", "r²SCAN+U single point, out of memory, 2 runs (spin-polarised, cell with vacuum): 8 s (104 atoms, 8 k-points) and 14 s (78 atoms, 45 k-points) on 32 vCPUs.", "r²SCAN+U single point, out of memory (78 atoms, 8 k-points, spin-polarised, cell with vacuum): 10 s on 16 vCPUs (Intel Xeon).", "r²SCAN+U relaxation in a fixed cell, 5 runs (spin-polarised): from 46 s (26 atoms, 48 k-points, 7 steps) to 7.4 min (52 atoms, 6 k-points, cell with vacuum, 7 steps) on 16 vCPUs, summing to 18 min.", "r²SCAN+U single point, 9 runs (spin-polarised): from 13 s (26 atoms, 48 k-points) to 9.0 min (26 atoms, 585 k-points) on 16 vCPUs, summing to 18 min.", "r²SCAN+U single point with band energies, 2 runs (78 atoms, 12 k-points, bands at 20 k-points, spin-polarised, cell with vacuum): 2.7 to 7.9 min each on 16 vCPUs.", "r²SCAN+U single point with band energies (26 atoms, 24 k-points, bands at 1 k-point, spin-polarised): 56 s on 4 vCPUs (Intel Xeon).", "HSE06 single point with band energies, 2 runs (26 atoms, 24 k-points, bands at 1 k-point, spin-polarised): 1.7 to 4.6 min each on 16 vCPUs (Intel Xeon).", "PBEsol+U single point, 2 runs (26 atoms, 8 k-points, spin-polarised): 22 to 26 s each on 4 vCPUs (AMD EPYC).", "PBEsol+U search for the lowest filling of the orbitals (26 atoms, 8 k-points, spin-polarised, light settings): 4.1 min on 4 vCPUs (AMD EPYC).", "HSE06 single point, with its SCF unconverged, 2 runs (52 atoms, 4 k-points, spin-polarised, cell with vacuum): 5.9 to 8.6 min each on 16 vCPUs (AMD EPYC).", "HSE06 single point, 2 runs (52 atoms, 4 k-points, spin-polarised, cell with vacuum): 2.7 to 4.2 h each on 16 vCPUs (Intel Xeon).", "r²SCAN+U single point, 3 runs (78 atoms, spin-polarised, cell with vacuum): from 23 min (8 k-points) to 58 min (45 k-points) on 32 vCPUs, summing to 2.3 h.", "Together these used 340 vCPU-hours.", "These runs were for 5 cuts of its faces together."]}}